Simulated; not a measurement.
{"formula": "Cr3C2", "space_group": "Pnma", "property": "relaxed structure and ground state", "method": {"name": "r²SCAN", "program": "VASP 6.6.1", "in_general": "The crystal is relaxed with density functional theory in VASP, a plane-wave PAW code, using r²SCAN, a meta-GGA functional, with spin. DFT starts from a learned potential's guess (PET-MAD or PET-OMat) where that lies near the starting structure, and from the starting structure too where the guess goes far. A few collinear magnetic orders are tried wherever a moment survives, and the relaxation keeps the starting symmetry unless such an order lowers it. All this is at 0 K, for perfectly ordered crystals, without zero-point energy, spin–orbit coupling, a Hubbard U or long-range dispersion forces. VASP gives the energies, forces and stresses, and our own optimiser moves the atoms and the cell, with the stress corrected for the finite cutoff.", "caveats": ["In our tests r²SCAN made most magnetic metals' net moments too large, a few by over half. A weak moment can be several times too large, and even a large one may not be real.", "r²SCAN puts the magnetic metals Cr, Fe and Co too low in energy beside many of their compounds, so one that has been made can seem unstable, most of all where that element is among its competing phases. In our tests, the formation energies of CoSb, Co₂P, Zr₂Co, HfCo₂, FeGe, FeSi and Cr₃Si lay about 0.1 to 0.2 eV per atom above measured ones, but those of Pt's alloys with Cr or Fe (CrPt₃, FePt, FePt₃ and Fe₃Pt) lay about as far below."]}, "notes": ["r²SCAN puts the magnetic metals Cr, Fe and Co too low in energy beside many of their compounds, so one that has been made can seem unstable, most of all where that element is among its competing phases. In our tests, the formation energies of CoSb, Co₂P, Zr₂Co, HfCo₂, FeGe, FeSi and Cr₃Si lay about 0.1 to 0.2 eV per atom above measured ones, but those of Pt's alloys with Cr or Fe (CrPt₃, FePt, FePt₃ and Fe₃Pt) lay about as far below.", "In our tests r²SCAN made most magnetic metals' net moments too large, a few by over half. A weak moment can be several times too large, and even a large one may not be real."], "values": {"volume_Å3_per_atom": 8.92, "density_g_per_cm3": 6.7, "formation_energy_eV_per_atom": -0.005, "cohesive_energy_eV_per_atom": 5.13, "band_gap_eV": 0.0, "magnetic_order": "antiferromagnetic", "net_spin_moment_μB_per_formula_unit": 0.0, "largest_atomic_spin_moment_μB": 1.64}, "structure": {"cell": {"a": 5.549, "b": 2.796, "c": 11.501}, "sites": [["Cr", "4c", 0.0232, 0.25, 0.097], ["Cr", "4c", 0.1814, 0.25, 0.7269], ["Cr", "4c", 0.3676, 0.25, 0.9302], ["C", "4c", 0.0972, 0.25, 0.2938], ["C", "4c", 0.234, 0.25, 0.546]], "relaxed_in": "r²SCAN", "starting_structure": "a measured one from the Crystallography Open Database", "before_relaxation": {"space_group": "Pnma", "cell": {"a": 5.533, "b": 2.829, "c": 11.472}, "sites": [["Cr", "4c", 0.0163, 0.25, 0.0983], ["Cr", "4c", 0.1808, 0.25, 0.7265], ["Cr", "4c", 0.3691, 0.25, 0.9313], ["C", "4c", 0.0993, 0.25, 0.2939], ["C", "4c", 0.2404, 0.25, 0.5469]]}}, "measured": ["Measured at an unlisted temperature: a = 5.533 Å, b = 2.829 Å and c = 11.472 Å (Acta Chemica Scandinavica, 1969; COD 9009906). The relaxed volume is 0.6% smaller. In the measured cell, the relaxed fractional coordinates put every atom within 0.05 Å of its measured place."], "notes_on_the_results": {"notes": ["Relaxed Cr₃C₂: space group Pnma, 20 atoms in the primitive cell, 8.92 Å³ per atom, 6.70 g/cm³", "Neighbours: Cr1 has 5 C (2 at 2.03, 2 at 2.30 and 1 at 2.68 Å, the nearest two 87° apart) and 11 Cr at 2.60 to 2.80 Å. Cr2 has 5 C (2 at 2.01 and 3 at 2.10 Å) and 10 Cr at 2.51 to 2.82 Å. Cr3 has 5 C (2 at 2.01, 1 at 2.05 and 2 at 2.11 Å) and 9 Cr at 2.51 to 2.80 Å. C1 has 8 Cr (7 at 2.01 to 2.30 and 1 at 2.68 Å). C2 has 7 Cr at 2.01 to 2.30 Å.", "Formation energy: −0.005 eV per atom, from antiferromagnetic bcc Cr (space group Im-3m) and graphite (space group P6_3/mmc).", "Cohesive energy: 5.13 eV per atom, from free atoms. The elements' own are Cr 3.47, C 7.61.", "Magnetism: antiferromagnetic, with no net moment. Spins are parallel out to 2.56 Å, and opposed in all of the Cr3–Cr3 pairs at 2.59 Å and in all of the Cr1–Cr3 pairs at 2.60 Å. The spins form alternating (010) layers, 1.4 Å apart. The moments within atomic spheres, whose radii are about 0.4 of each atom's shortest bond and so grow with it, are Cr1 ±1.64, Cr2 ±0.71, Cr3 ±0.87, C1 ±0.08, C2 ±0.08 μB.", "This is the lowest state found from 73 collinear starts (four more did not converge). On one structure close to the final one, rougher runs with fewer k-points give the states these energies in meV per Cr, by the share of pairs that are opposed: this order (none of Cr2–Cr3 at 2.56 Å, all of Cr3–Cr3 at 2.59 Å and all of Cr1–Cr3 at 2.60 Å), −74; all of Cr2–Cr3 at 2.56 Å, all of Cr3–Cr3 at 2.59 Å and all of Cr1–Cr3 at 2.60 Å, −50; none of Cr2–Cr3 at 2.56 Å, none of Cr3–Cr3 at 2.59 Å and all of Cr1–Cr3 at 2.60 Å (0.4 to 1.2 μB on Cr), −23; parallel (0.2 μB on only 1/3 of the Cr), 0. With each relaxed and with the full k-points, this state lies 43 meV per Cr below the state that parallel spins led to. Some spins of a parallel start turned over by themselves, so there is no relaxed parallel state to compare with.", "Band gap (r²SCAN): none, so it is a metal. The density of states at the Fermi level, averaged over about 0.1 eV, is 0.47 per eV per atom."]}, "run_times": {"this_calculation": ["VASP, r²SCAN single point, 2 runs (20 atoms, light settings): 10 min (128 k-points) and 71 min (30 k-points, spin-polarised) on 4 vCPUs.", "VASP, r²SCAN single point, 75 runs (spin-polarised): from 7.2 min (20 atoms, 128 k-points, light settings) to 4.7 h (40 atoms, 64 k-points, light settings) on 16 vCPUs, summing to 83 h.", "The learned potential PET-OMat, finite-difference Hessian to precondition DFT's relaxation, 8 runs: from 11 s (20 atoms) to 15 s (40 atoms) on 4 vCPUs, summing to 1.7 min.", "VASP, r²SCAN relaxation, 7 runs (20 atoms, spin-polarised): from 26 min (112 k-points, 4 steps) to 3.4 h (96 k-points, 12 steps) on 16 vCPUs, summing to 9.7 h.", "VASP, r²SCAN relaxation (40 atoms, 64 k-points, spin-polarised, 4 steps): 5.0 h on 32 vCPUs (AMD EPYC).", "VASP, r²SCAN single point, with its SCF unconverged, 9 runs (20 atoms, 128 k-points, spin-polarised, light settings): 1.8 to 3.2 h each on 16 vCPUs, summing to 19 h.", "VASP, check of an input that wasn't run, unfinished, 5 runs: 1 to 3 s each on 16 vCPUs, summing to 10 s.", "VASP, r²SCAN single point with band energies (20 atoms, 252 k-points, bands at 150 k-points, spin-polarised): 47 min on 16 vCPUs (Intel Xeon).", "Together these used 1963 vCPU-hours."]}}